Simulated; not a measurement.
{"material": "amorphous Hf₄₈Y₂₅La₁₈Al₉ oxide", "nominal_atomic_percent": {"Al": 3.28, "Hf": 17.52, "La": 6.57, "O": 63.5, "Y": 9.12}, "how_its_cells_were_made": "The learned potential PET-MAD-S 1.6 cooled 6 melts of about 100 atoms (starting temperature 4000 to 4500 K) at 95 to 270 K/ps, with its pressure corrected to DFT's, to 45% of their starting temperature, and then to 300 K in a few ps. VASP, in r²SCAN+rVV10 without spin, then relaxed each glass's atoms and volume at 0 K. Springs kept the hot anions from pairing. So fast a quench leaves more disorder than a real glass has, and the composition may really crystallise or unmix.", "cell": "Number 2 of 6. One cell's values scatter about the glass's.", "atoms_in_the_cell": {"Al": 4, "Hf": 17, "La": 7, "O": 64, "Y": 9}, "structure": {"method": "A learned potential's quench, last relaxed in r²SCAN+rVV10 by our DFT code.", "cubic_cell_side_angstrom": 10.995, "positions_angstrom": {"Al": [[3.37, 3.79, 4.72], [10.43, 6.15, 8.4], [7.97, 9.57, 4.74], [6.0, 5.61, 0.55]], "Hf": [[2.13, 10.59, 8.69], [10.77, 10.47, 6.38], [5.76, 2.79, 7.16], [8.19, 7.03, 2.87], [10.83, 8.23, 3.96], [4.68, 2.86, 1.99], [5.74, 0.37, 10.14], [10.74, 8.69, 10.04], [2.22, 1.15, 4.95], [3.65, 2.86, 9.89], [10.39, 5.88, 0.85], [8.09, 4.7, 5.97], [2.03, 6.91, 7.19], [10.96, 0.5, 3.09], [5.37, 8.74, 2.15], [1.58, 9.42, 1.55], [5.59, 0.81, 4.4]], "La": [[8.01, 10.99, 1.68], [7.9, 7.94, 7.14], [0.71, 2.98, 7.84], [0.83, 2.58, 0.51], [3.26, 8.9, 4.8], [3.55, 8.04, 10.0], [2.81, 5.98, 2.04]], "O": [[6.53, 7.02, 1.5], [0.05, 1.09, 5.08], [4.5, 4.47, 3.31], [4.57, 7.42, 3.4], [6.38, 9.13, 5.69], [2.22, 1.4, 9.49], [10.63, 9.44, 2.24], [4.12, 10.26, 9.42], [3.59, 6.89, 5.9], [6.22, 4.02, 1.26], [9.0, 7.33, 0.97], [4.97, 10.27, 3.3], [9.15, 9.85, 10.7], [0.97, 0.36, 1.26], [9.92, 1.29, 7.34], [3.89, 2.12, 3.92], [7.48, 1.46, 10.63], [3.52, 8.75, 1.31], [0.67, 7.46, 8.69], [0.71, 8.55, 5.8], [9.22, 7.65, 9.1], [1.68, 7.94, 3.15], [6.56, 5.95, 6.56], [7.41, 8.96, 2.97], [8.96, 4.42, 1.28], [2.9, 8.95, 7.6], [6.18, 9.77, 0.47], [3.18, 3.56, 0.84], [7.69, 3.38, 7.56], [4.51, 4.01, 6.09], [9.43, 3.6, 4.89], [5.17, 3.81, 8.94], [1.2, 2.2, 3.14], [1.83, 10.54, 3.65], [2.24, 5.08, 4.16], [6.99, 10.49, 8.77], [0.71, 5.35, 7.27], [8.77, 7.87, 4.73], [6.29, 1.74, 2.62], [8.76, 10.08, 6.52], [1.96, 3.83, 9.51], [10.18, 6.43, 3.1], [7.44, 5.48, 3.95], [3.26, 6.28, 8.54], [10.06, 2.36, 9.9], [7.02, 5.7, 10.1], [0.76, 7.49, 0.54], [9.2, 5.86, 7.11], [1.64, 0.41, 6.86], [10.15, 5.22, 9.91], [3.96, 0.13, 5.61], [10.98, 10.13, 8.53], [5.94, 7.97, 8.75], [6.87, 3.07, 5.1], [2.0, 3.01, 5.67], [9.4, 1.68, 2.48], [4.64, 1.62, 0.3], [4.9, 1.44, 8.48], [6.31, 0.98, 6.37], [0.76, 4.7, 1.74], [4.41, 6.13, 0.14], [7.58, 0.24, 4.2], [9.93, 10.08, 4.4], [1.63, 9.57, 10.42]], "Y": [[8.3, 3.73, 10.24], [0.4, 4.06, 3.92], [5.36, 5.87, 8.41], [7.5, 8.09, 10.48], [7.82, 3.42, 2.9], [9.0, 0.48, 9.16], [8.53, 1.56, 5.73], [5.23, 5.92, 4.81], [5.27, 10.17, 7.36]]}}, "density": {"method": "The volume that VASP's r²SCAN+rVV10 gave after the learned potential's quench.", "known_error": "It was 4% from the measured density (root mean square) in 45 oxide glasses and dense films.", "g_per_cm3": 7.42}, "thermal_conductivity": {"method": "Calculated by the harmonic theory of Allen and Feldman, in r²SCAN+rVV10 without spin, by our plane-wave PAW DFT code. That relaxed the cell's atoms again at its volume, to 0.003 eV/Å, and found its force constants by perturbation theory, at 500 eV and Γ. They were interpolated to 4×4×4 wavevectors, with the long-ranged forces of the Born charges. A mode's diffusivity sums its couplings to the others by the heat flux, and we gave that sum's delta function a Gaussian's standard deviation of 1 meV, which is four spacings of the lower half of the modes. The modes have Bose–Einstein statistics, and the structure is frozen at every temperature. Anharmonicity, the long free paths of sound waves, any electrons' heat and a film's interfaces are left out.", "known_error": "It usually reads low, and it failed its check on films. For about 55 bulk oxide glasses at room temperature, it gave a median 0.8 of the measured value, and 0.65 to 1.1 for eight in ten. About a quarter of those were measured as diffusivities, which we multiplied by our own heat capacities. For 19 oxide and nitride films the median was 0.8 too, but that range was 0.5 to 1.6, and it predicted the changes between one laboratory's films no better than assuming none. In–Zn and In–Ga–Zn oxides read 0.45 to 0.75, and no oxide of Hf or Zr could be checked. Other temperatures are nearly unchecked, and the cold values can be much lower still, as Si₃N₄'s was at 100 K.", "at_300_k_w_per_m_k": 0.816, "along_x_y_and_z_at_300_k_w_per_m_k": [0.782, 0.826, 0.841], "by_temperature_w_per_m_k": {"100 K": 0.407, "150 K": 0.564, "200 K": 0.679, "250 K": 0.76, "300 K": 0.816, "400 K": 0.885, "500 K": 0.923, "600 K": 0.945}}, "dielectric_response": {"method": "Perturbation theory in r²SCAN+rVV10 by our DFT code, on a shifted 2×2×2 mesh, with the ions' part from the harmonic modes at Γ. One soft mode can dominate that part in a cell.", "known_error": "These weren't themselves checked against measurements. In 356 oxide cells both constants were a median 2% above those of a method in VASP, whose static constant erred by about 25% against measured oxides. That one was 1.6 to 1.8 times too high for five of nine films with much La or Zr, and only 0.4 to 0.6 of the four highest measured constants, those of Nb₂O₅, SrTa₂O₆, LaLuO₃ and a bismuth borate.", "electronic_dielectric_constant": 4.19, "static_dielectric_constant": 22.8, "mean_born_charges_e": {"Al": 2.91, "Hf": 4.79, "La": 4.19, "O": -2.45, "Y": 3.84}}, "notes_on_the_results": {"remarks": ["1 of the 6 melts showed Bragg peaks at first, and ended amorphous only when cooled again, faster."]}, "run_times": ["r²SCAN+rVV10 relaxation, perturbation theory with a field and Allen–Feldman sums in our DFT code (101 atoms): 810 s on 16 vCPUs (AMD EPYC)."]}